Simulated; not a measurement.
{"formula": "CuCd(AsO4)(OH)", "space_group": "Pnma", "property": "electric field gradients and quadrupole couplings", "method": {"name": "r²SCAN+U (U = 3 eV on Cu)", "program": "dft", "known_error": "In our tests on 74 crystals, none a known magnet or with a U, 83 quadrupole couplings lay typically 10% from the measured ones, but small ones can be far off, and in four salts with nearly degenerate d orbitals Fe's Mössbauer splittings were mostly 1.6 to 3 times too large."}, "notes": ["The gradients are for atoms at rest. Vzz is the tensor's principal value of largest size. A coupling is the size of eQVzz/h, for the isotope's tabulated quadrupole moment Q (Stone, IAEA, INDC(NDS)-0833, 2021). A site's number counts its element's sites in the structure's order.", "The gradients are those of the magnetic state, whose order, uneven filling of the orbitals or slight distortion can give a site a gradient or an asymmetry that the structure's symmetry forbids. Where it makes a site's atoms differ, the largest is given. An NQR line leaves out the hyperfine field of that order, which would split it.", "Our tests had no ²H. Where water or a CH₃, NH₃ or NH₄ group turns, a measured coupling is an average, and can be far smaller.", "The remaining notes are on the crystal's structure and ground state.", "In our tests on ten oxides and oxychlorides of divalent Cu, the gap in r²SCAN with a U missed measured ones by 0.4 eV on average, and was from 1.0 too narrow to 0.4 too wide.", "r²SCAN+U can choose the wrong magnetic order, or give one to a crystal that really has none."], "caution": "Some of these results are doubtful; see the notes after them.", "structure": {"cell": {"a": 7.424, "b": 5.89, "c": 9.034}, "sites": [["Cu", "4a", 0, 0, 0], ["Cd", "4c", 0.1246, 0.25, 0.3179], ["H", "4c", 0.2596, 0.25, 0.0271], ["As", "4c", 0.1287, 0.25, 0.6613], ["O", "4c", 0.137, 0.25, 0.0702], ["O", "4c", 0.315, 0.25, 0.5473], ["O", "4c", 0.4631, 0.25, 0.9661], ["O", "8d", 0.1228, 0.0107, 0.7649]], "relaxed_in": "r²SCAN+U (U = 3 eV on Cu)", "starting_structure": "a measured one from the Crystallography Open Database"}, "values": {"sites": {"Cu": {"Vzz_1e21_V_per_m2": -16.4, "asymmetry": 1.0, "isotope": "63Cu", "quadrupole_coupling_size_MHz": 87.1, "highest_NQR_line_MHz": 50.3}, "Cd": {"Vzz_1e21_V_per_m2": -11.6, "asymmetry": 0.69}, "H": {"Vzz_1e21_V_per_m2": 3.03, "asymmetry": 0.02, "isotope": "2H", "quadrupole_coupling_size_MHz": 0.209, "highest_NQR_line_MHz": 0.158}, "As": {"Vzz_1e21_V_per_m2": 5.52, "asymmetry": 0.09, "isotope": "75As", "quadrupole_coupling_size_MHz": 41.5, "highest_NQR_line_MHz": 20.8}, "O1": {"Vzz_1e21_V_per_m2": 7.01, "asymmetry": 0.35, "isotope": "17O", "quadrupole_coupling_size_MHz": 4.34, "highest_NQR_line_MHz": 1.27}, "O2": {"Vzz_1e21_V_per_m2": 11.5, "asymmetry": 0.23, "isotope": "17O", "quadrupole_coupling_size_MHz": 7.13, "highest_NQR_line_MHz": 2.12}, "O3": {"Vzz_1e21_V_per_m2": 12.4, "asymmetry": 0.47, "isotope": "17O", "quadrupole_coupling_size_MHz": 7.7, "highest_NQR_line_MHz": 2.22}, "O4": {"Vzz_1e21_V_per_m2": 13.0, "asymmetry": 0.24, "isotope": "17O", "quadrupole_coupling_size_MHz": 8.03, "highest_NQR_line_MHz": 2.38}}}, "ground_state": {"method": "r²SCAN+U", "program": "dft", "energy_above_hull_meV_per_atom": 0, "magnetic_order": "antiferromagnetic"}, "notes_on_the_results": {"notes": ["By Löwdin's projections, Cu's d orbitals hold 9.24 electrons, and dxy + dx²−y² − (dxz + dyz)/2 − dz² is −0.60, with z along the axis of Vzz. These counts move charge from anions to cations, so they compare only between sites with like neighbours, and to about 0.03 electron. A positive imbalance makes Vzz more positive, but uneven p orbitals, which aren't counted, often outweigh it.", "Where the asymmetry is near 1, Vzz's sign and axis say little.", "The remaining notes are on the crystal's structure and ground state.", "The electrons with a U may settle in several states, and this is the lowest that a search found in this cell."]}, "run_times": {"this_property": ["r²SCAN+U single point with electric field gradients (72 atoms, 48 k-points, spin-polarised): 2.8 min on 16 vCPUs (AMD EPYC).", "r²SCAN+U single point (72 atoms, 48 k-points, spin-polarised): 4.9 min on 16 vCPUs (AMD EPYC).", "Together these used 2.1 vCPU-hours."]}}